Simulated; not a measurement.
{"formula": "Be(H2PO2)2", "space_group": "P4_12_12", "property": "relaxed structure and formation energy", "method": {"name": "r²SCAN+rVV10", "program": "dft", "known_error": "On layered crystals in our tests, it missed measured formation enthalpies by 0.08 eV per atom and volumes by 1.9% on average. Its competing phases and elements may have used any of our builds. Put on one zero, their energies agreed within 0.13 meV per atom in nine of ten, but about one magnetic run in fifty ended in another state."}, "notes": ["A learned potential took the relaxation's first steps, and DFT finished it. No distortion of lower symmetry was looked for, except any that an order of spins or orbitals brings, so the crystal may be unstable against one.", "The hull is built from a list of measured and predicted phases of these elements, in the same method. Most of those were relaxed by a learned potential and then loosely by DFT, which in a few left the potential's cell as it was.", "The formation energy leaves out zero-point energy, which matters with so much hydrogen.", "A label such as H1 counts that element's sites, in the structure's order.", "The formation energy is relative to hcp Be, H₂ molecules, black P (measured enthalpies usually start from red P or else from white P, which lies higher) and O₂ molecules.", "Our list of phases has no other structure of this formula, so none was compared.", "The gap in r²SCAN+rVV10 is typically 20 to 30% too narrow, by our tests."], "structure": {"cell": {"a": 4.998, "c": 19.024}, "sites": [["Be", "4a", 0.01, 0.01, 0], ["H", "8b", 0.0075, 0.1623, 0.1851], ["H", "8b", 0.018, 0.4378, 0.3543], ["P", "8b", 0.0036, 0.4411, 0.1752], ["O", "8b", 0.0565, 0.2197, 0.9362], ["O", "8b", 0.0617, 0.7113, 0.9715]], "relaxed_in": "r²SCAN+rVV10", "before_relaxation": {"source": "a measured one from the Crystallography Open Database", "space_group": "P4_12_12", "cell": {"a": 5.012, "c": 20.051}, "sites": [["Be", "4a", 0.0017, 0.0017, 0], ["H", "8b", 0.005, 0.185, 0.188], ["H", "8b", 0.028, 0.446, 0.3619], ["P", "8b", 0.0085, 0.4291, 0.178], ["O", "8b", 0.0397, 0.2219, 0.9424], ["O", "8b", 0.044, 0.7104, 0.9688]]}}, "values": {"formation_energy_eV_per_atom": -1.465, "energy_above_hull_meV_per_atom": 32, "cohesive_energy_eV_per_atom": 4.35, "band_gap_eV": 6.43, "gap_is_direct": true, "least_direct_gap_eV": 6.43, "density_g_per_cm3": 1.94, "volume_Å3_per_atom": 10.8, "magnetic_order": "none", "dimensions_of_bonding": 2, "is_polar": false, "nearest_neighbours_Å": {"H–P": 1.4, "P–O": 1.51, "Be–O": 1.61}, "neighbours": {"Be": "4 O (2 at 1.61 and 2 at 1.62 Å) [BeO₄ tetrahedron, angles 106 to 114°]", "H1": "1 P at 1.41 Å", "H2": "1 P at 1.40 Å", "P": "2 H at 1.40 and 1.41 Å and 2 O at 1.51 Å (O–P–O 115°)", "O1": "1 P at 1.51 Å and 1 Be at 1.62 Å", "O2": "1 P at 1.51 Å and 1 Be at 1.61 Å"}, "lowest_mixture_of_other_formulas": [{"formula": "Be3(PO4)2·2H2O", "space_group": "C2/c", "share_of_atoms": 0.432, "formation_energy_eV_per_atom": -2.242, "structure_is_from": "the Materials Project"}, {"formula": "PH3", "space_group": "Pnma", "share_of_atoms": 0.364, "formation_energy_eV_per_atom": -0.027, "structure_is_from": "our own calculations"}, {"formula": "BeP2O6", "space_group": "P2_1/c", "share_of_atoms": 0.204, "formation_energy_eV_per_atom": -2.538, "structure_is_from": "the Materials Project"}], "energy_above_that_mixture_meV_per_atom": 32}, "measured": ["Measured at an unlisted temperature: a = 5.012 Å and c = 20.051 Å (Naumov et al., Acta Crystallographica C, 2004; COD 2014098). The relaxed volume is 5.7% smaller. In the measured cell, the relaxed fractional coordinates put every atom within 0.17 Å of its measured place.", "Measured: volume 11.45 Å³/atom (293 K, diffraction)."], "notes_on_the_results": {"notes": ["Its volume ends 6% smaller than in the measured structure from which it began. The calculation leaves out thermal and zero-point expansion.", "Through its 4 O, Be shares corners with 4 P. Through its 2 H and 2 O, P shares corners with 2 Be.", "The strongest bonds, judged by their lengths, form layers, and the shortest contact between those is H–H at 2.52 Å. Between atoms other than H it is P–O at 3.06 Å.", "The relaxed crystal is itself among the listed phases, one from the Materials Project, and the Materials Project or the COD lists a sample in its space group.", "No moments survive from a start with parallel spins.", "The band gap is direct, at Γ."]}, "run_times": {"relaxation_and_ground_state": ["The learned potential PET-MAD, first guess at the structure, which DFT may not use (44 atoms): 14 s on 4 vCPUs (Intel Xeon).", "r²SCAN+rVV10 single point (44 atoms, 32 k-points, spin-polarised): 16 s on 16 vCPUs (AMD EPYC).", "r²SCAN+rVV10 relaxation, 2 runs (44 atoms): 20 s (98 k-points, 2 steps) and 30 s (32 k-points, 11 steps) on 16 vCPUs (AMD EPYC).", "r²SCAN+rVV10 single point with band energies, 2 runs (44 atoms, 32 k-points): 10 s (bands at 3 k-points) and 15 s (bands at 26 k-points) on 16 vCPUs (AMD EPYC).", "Together these used 25 vCPU-minutes."]}}